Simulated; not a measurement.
{"formula": "Ag6InBi", "space_group": "Pmm2", "property": "relaxed structure and formation energy", "method": {"name": "r²SCAN", "program": "our DFT code", "known_error": "On alloys and other crystals with few anions or none in our tests, it missed measured formation enthalpies by 0.05 eV per atom and volumes by 1.5% on average. Its competing phases and elements may have used any of our builds. Put on one zero, their energies agreed within 0.13 meV per atom in nine of ten, but about one magnetic run in fifty ended in another state."}, "notes": ["A learned potential took the relaxation's first steps, and DFT finished it. No distortion of lower symmetry was looked for, except any that an order of spins or orbitals brings, so the crystal may be unstable against one.", "The values with spin–orbit coupling rest on a further run, with no atom moved. All the others leave it out. In our tests on six compounds, our DFT code and VASP differed by 0.01 eV per atom on average in the coupling's effect on the formation energy.", "The hull is built from a list of measured and predicted phases of these elements, in the same method. Most of those were relaxed by a learned potential and then loosely by DFT, which in a few left the potential's cell as it was.", "In our tests the cohesive energies of 22 transition metals missed by 0.4 eV per atom on average, and a compound carries its elements' errors in proportion.", "Without spin–orbit coupling, which lowers free atoms of Tl, Pb, Bi and Po, the cohesive energy is too high.", "The states at the Fermi level are averaged over about 0.1 eV.", "A label such as Ag1 counts that element's sites, in the structure's order.", "The formation energy is relative to fcc Ag, tetragonal In and rhombohedral Bi.", "Our list of phases has no other structure of this formula, so none was compared."], "structure": {"cell": {"a": 4.821, "b": 6.184, "c": 5.223}, "sites": [["Ag", "1a", 0, 0, 0], ["Ag", "1d", 0.5, 0.5, 0.3688], ["Ag", "2g", 0, 0.2639, 0.541], ["Ag", "2h", 0.5, 0.2626, 0.8649], ["In", "1b", 0, 0.5, 0.0366], ["Bi", "1c", 0.5, 0, 0.3691]], "relaxed_in": "r²SCAN", "before_relaxation": {"source": "a calculated one, made by putting other elements into a structure from the Materials Project or the Crystallography Open Database and relaxing it with the learned potential PET-OMat", "space_group": "Pmm2", "cell": {"a": 4.837, "b": 6.215, "c": 5.327}, "sites": [["Ag", "1a", 0, 0, 0], ["Ag", "1d", 0.5, 0.5, 0.3702], ["Ag", "2g", 0, 0.2655, 0.5472], ["Ag", "2h", 0.5, 0.2639, 0.8652], ["In", "1b", 0, 0.5, 0.046], ["Bi", "1c", 0.5, 0, 0.3659]]}}, "values": {"formation_energy_eV_per_atom": 0.017, "energy_above_hull_meV_per_atom": 47, "cohesive_energy_eV_per_atom": 2.72, "band_gap_eV": 0.0, "states_at_fermi_level_per_eV_per_atom": 0.27, "unenhanced_sommerfeld_coefficient_mJ_per_K2_per_mol_of_atoms": 0.64, "density_g_per_cm3": 10.35, "volume_Å3_per_atom": 19.47, "magnetic_order": "none", "formation_energy_with_spin_orbit_eV_per_atom": 0.029, "band_gap_with_spin_orbit_eV": 0.0, "states_at_fermi_level_with_spin_orbit_per_eV_per_atom": 0.28, "dimensions_of_bonding": 3, "is_polar": true, "nearest_neighbours_Å": {"Ag–Ag": 2.9, "Ag–In": 2.96, "Ag–Bi": 3.05}, "neighbours": {"Ag1": "8 Ag (2 at 2.90, 4 at 2.99 and 2 at 3.26 Å), 2 Bi at 3.09 Å and 2 In at 3.10 Å [anticuboctahedron]", "Ag2": "8 Ag (4 at 2.96, 2 at 2.98 and 2 at 3.01 Å), 2 In at 2.97 Å and 2 Bi at 3.09 Å [anticuboctahedron]", "Ag3": "8 Ag at 2.90 to 3.26 Å, 2 In at 2.97 and 3.01 Å and 2 Bi at 3.05 Å [anticuboctahedron]", "Ag4": "8 Ag at 2.94 to 3.25 Å, 2 In at 2.96 Å and 2 Bi at 3.06 and 3.09 Å [anticuboctahedron]", "In": "12 Ag at 2.96 to 3.10 Å [anticuboctahedron]", "Bi": "12 Ag (4 at 3.05, 2 at 3.06 and 6 at 3.09 Å) [anticuboctahedron]"}, "lowest_mixture_of_other_formulas": [{"formula": "Ag7In", "space_group": "Fm-3m", "share_of_atoms": 0.5, "formation_energy_eV_per_atom": -0.032, "structure_is_from": "Alexandria"}, {"formula": "Ag5In", "space_group": "C2/m", "share_of_atoms": 0.375, "formation_energy_eV_per_atom": -0.04, "structure_is_from": "Alexandria"}, {"formula": "Bi", "share_of_atoms": 0.125}], "energy_above_that_mixture_meV_per_atom": 47}, "notes_on_the_results": {"notes": ["No lower state came from starting with parallel spins."]}, "run_times": {"relaxation_and_ground_state": ["The learned potential PET-MAD, first guess at the structure, which DFT may not use (8 atoms): 13 s on 4 vCPUs (AMD EPYC).", "Our DFT code, r²SCAN single point, 5 runs (8 atoms): from 6 s (200 k-points, light settings) to 14 s (560 k-points) on 4 vCPUs (AMD EPYC), summing to 46 s.", "Our DFT code, r²SCAN relaxation, 2 runs (8 atoms): 12 s (240 k-points, 5 steps) and 23 s (560 k-points, 6 steps) on 16 vCPUs (Intel Xeon).", "Our DFT code, r²SCAN single point with band energies (8 atoms, 300 k-points, bands at 254 k-points): 25 s on 16 vCPUs (Intel Xeon).", "Our DFT code, r²SCAN single point with density of states (8 atoms, 108 k-points, 864-point k-mesh for the density of states): 19 s on 4 vCPUs (AMD EPYC).", "Our DFT code, r²SCAN+SOC single point with density of states (8 atoms, 108 k-points, 864-point k-mesh for the density of states): 44 s on 16 vCPUs (Intel Xeon).", "Together these used 33 vCPU-minutes."]}}